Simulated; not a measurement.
{"formula": "NaFeAuI5", "space_group": "C2/c", "property": "magnetic ground state among collinear orders", "method": {"name": "r²SCAN+U+rVV10 (U = 2.5 eV on Fe)", "program": "dft", "known_error": "On oxides and halides with a U in our tests, it told rightly whether a magnet has a net moment or is an antiferromagnet in 158 of 184, missed measured ordered moments by 0.3 μB on average, and gave an order to 10 of 11 that really have none. Its competing phases and elements may have used any of our builds. Put on one zero, their energies agreed within 0.13 meV per atom in nine of ten, but about one magnetic run in fifty ended in another state."}, "notes": ["The moments are spins alone, and a site's is that within a sphere whose radius is about 0.4 of its atom's shortest bond.", "A label such as I2 counts that element's sites, in the structure's order.", "The values with spin–orbit coupling rest on a further run, with no atom moved and the spins started along c. All the others leave it out.", "In our tests on five chlorides and bromides, the gap in r²SCAN with a U was up to 1.5 eV too narrow."], "caution": "Some of these results are doubtful; see the notes after them.", "structure": {"cell": {"a": 11.202, "b": 17.955, "c": 7.443, "beta": 123.15}, "sites": [["Na", "4e", 0, 0.4119, 0.25], ["Fe", "4e", 0, 0.646, 0.25], ["Au", "4a", 0, 0, 0], ["I", "4e", 0, 0.0998, 0.25], ["I", "8f", 0.1267, 0.2801, 0.6104], ["I", "8f", 0.1873, 0.4401, 0.0541]], "relaxed_in": "r²SCAN+U+rVV10 (U = 2.5 eV on Fe)", "starting_structure": "a calculated one from the Alexandria database"}, "values": {"magnetic_order": "antiferromagnetic", "kind_of_order_is_decided_in_this_method": true, "net_moment_μB_per_formula_unit": 0.0, "site_moments_μB": {"Fe": [3.8, -3.8], "I2": [0.12, -0.12], "I3": [0.11, -0.11]}, "with_spin_orbit": {"sizes_of_spin_moments_μB": {"Fe": 3.78}}, "without_it_on_the_same_k_points": {"sizes_of_spin_moments_μB": {"Fe": 3.8}}, "list_of_orders": [{"order": "the ground state's order (spins opposed in all of the Fe–Fe pairs at 6.07 Å and all at 6.40 Å)", "energy_meV_per_magnetic_atom": -11.7}, {"order": "spins opposed in none of the Fe–Fe pairs at 6.07 Å and half at 6.40 Å", "energy_meV_per_magnetic_atom": -11.1}, {"order": "spins opposed in half of the Fe–Fe pairs at 6.07 Å and none at 6.40 Å", "energy_meV_per_magnetic_atom": -9.5}, {"order": "spins opposed in half of the Fe–Fe pairs at 6.07 Å and half at 6.40 Å", "energy_meV_per_magnetic_atom": -7.9}, {"order": "parallel spins", "energy_meV_per_magnetic_atom": 0}]}, "ground_state": {"method": "r²SCAN+U+rVV10", "program": "dft", "energy_above_hull_meV_per_atom": 93}, "notes_on_the_results": {"notes": ["By their coarse meshes of k-points, the list's energies can be several meV off.", "Spins are opposed in all of the Fe–Fe pairs at 6.03 Å and in all at 6.43 Å. The spins form alternating (010) layers, 3.7 to 5.2 Å apart. With its spins parallel, the net moment is 5.00 μB per formula unit, which counts the spin outside the spheres too.", "This is the lowest state found from 15 collinear starts. The list's distances and energies, per Fe, are from rougher runs with fewer k-points, on the structure relaxed from parallel spins. With the two compared states relaxed and with the full k-points, this state lies 12.4 meV per Fe below parallel spins. The list leaves out further states, from −7.2 up."]}}